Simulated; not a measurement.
{"series": "Hf0.5Zr0.5O2 with 1 Sr on cation sites and 1 anion vacancy, in a cell of 32 formula units, as a (001) film", "what_changes": "the strain", "about": "These values are gathered from the members' own records, and the series may have further members that aren't given here. A pair of members is compared in the methods that have both. The methods disagree on it if two put it in opposite orders, each by more than any stated margin, and it's otherwise too close to tell if one is within that margin. Signs are counted likewise. A percentage is null where the mean size is within the margin. Agreement between methods doesn't show that they're right.", "quantities": [{"quantity": "the monoclinic (P2₁/c) phase's energy over that of the polar phase in the film's named orientation, in meV per formula unit", "methods_and_checks": ["DFT, from structures that the learned potential PET-MAD proposed. Each semilocal functional has its own relaxations, and any other method is a single point on those of r²SCAN+rVV10. A film is a bulk cell, strained from its own composition's stress-free polar phase. This phase takes its lowest orientation on that plane in r²SCAN+rVV10, while the polar one that it's set against isn't turned. The other methods mostly keep that orientation, which needn't be their lowest. The nearest checks against measurements follow, for r²SCAN+rVV10. The tetragonal phase's energy over the monoclinic's at 0 K, against the heats of that change in hot HfO2 and ZrO2: 28% too high on 2 values (mark 30%); the change is 98% off. This missed our marks. Whether the dopants with which one lab found a high remanent polarisation (Y, La, Sr, Ba, Nd, Sm and Er) favour polar over monoclinic HfO2, at 6.25%, more than those with a low one (Al, Ga, In, Mg, Co and Ni): 42 of 42 pairs go the right way. This met our marks. The order within either group wasn't tested. Which way HfO2's phases move with more Y, Sr, Ba, Mg or Ce, against experiment: 5 of 6 go the right way. This met our marks. The wrong one is Mg's."], "members": [{"member": "-3%", "r²SCAN+rVV10": -15.9, "r²SCAN": -31.2, "PBEsol": -30.0, "LDA": -16.6, "HSE06": -37.4}, {"member": "-2%", "r²SCAN+rVV10": -15.4, "r²SCAN": -30.3, "PBEsol": -30.1, "LDA": -17.2, "HSE06": -37.1}, {"member": "-1%", "r²SCAN+rVV10": -17.1, "r²SCAN": -31.4, "PBEsol": -32.3, "LDA": -20.1, "HSE06": -38.9}, {"member": "0%", "r²SCAN+rVV10": -20.4, "r²SCAN": -34.1, "PBEsol": -36.3, "LDA": -24.9, "HSE06": -42.2}, {"member": "1%", "r²SCAN+rVV10": -24.8, "r²SCAN": -37.3, "PBEsol": -41.2, "LDA": -31.1, "HSE06": -46.2}, {"member": "2%", "r²SCAN+rVV10": -54.9, "r²SCAN": -71.2, "PBEsol": -71.1, "LDA": -60.1, "HSE06": -81.6}, {"member": "3%", "note": "The polar phase isn't kept in r²SCAN.", "r²SCAN+rVV10": -88.2, "PBEsol": -103.5, "LDA": -96.2, "HSE06": -111.1}], "agreement": {"margin": 2.0, "all methods": {"on_each_member's_sign": {"agree": 7, "disagree": 0}, "on_each_pair's_order": {"agree": 18, "disagree": 0, "too_close_to_tell": 3}}, "PBEsol against r²SCAN+rVV10": {"on_each_member's_sign": {"agree": 7, "disagree": 0}, "on_each_pair's_order": {"agree": 18, "disagree": 0, "too_close_to_tell": 3}, "mean_difference": -15.4, "mean_absolute_difference_as_percent_of_the_mean_size": 45.5, "mean_absolute_difference_in_changes_between_members_as_percent_of_their_mean_size": 3.5}, "LDA against r²SCAN+rVV10": {"on_each_member's_sign": {"agree": 7, "disagree": 0}, "on_each_pair's_order": {"agree": 18, "disagree": 0, "too_close_to_tell": 3}, "mean_difference": -4.21, "mean_absolute_difference_as_percent_of_the_mean_size": 12.5, "mean_absolute_difference_in_changes_between_members_as_percent_of_their_mean_size": 10.9}, "HSE06 against r²SCAN+rVV10": {"on_each_member's_sign": {"agree": 7, "disagree": 0}, "on_each_pair's_order": {"agree": 18, "disagree": 0, "too_close_to_tell": 3}, "mean_difference": -22.5, "mean_absolute_difference_as_percent_of_the_mean_size": 66.7, "mean_absolute_difference_in_changes_between_members_as_percent_of_their_mean_size": 6.2}, "r²SCAN against r²SCAN+rVV10": {"on_each_member's_sign": {"agree": 6, "disagree": 0}, "on_each_pair's_order": {"agree": 12, "disagree": 0, "too_close_to_tell": 3}, "mean_difference": -14.5, "mean_absolute_difference_as_percent_of_the_mean_size": 58.6, "mean_absolute_difference_in_changes_between_members_as_percent_of_their_mean_size": 10.7}}}, {"quantity": "the tetragonal (P4₂/nmc) phase's energy over that of the polar phase in the film's named orientation, in meV per formula unit", "methods_and_checks": ["DFT, from structures that the learned potential PET-MAD proposed. Each semilocal functional has its own relaxations, and any other method is a single point on those of r²SCAN+rVV10. A film is a bulk cell, strained from its own composition's stress-free polar phase. This phase takes its lowest orientation on that plane in r²SCAN+rVV10, while the polar one that it's set against isn't turned. The other methods mostly keep that orientation, which needn't be their lowest. The nearest checks against measurements follow, for r²SCAN+rVV10. The tetragonal phase's energy over the monoclinic's at 0 K, against the heats of that change in hot HfO2 and ZrO2: 28% too high on 2 values (mark 30%); the change is 98% off. This missed our marks. Whether the dopants with which one lab found a high remanent polarisation (Y, La, Sr, Ba, Nd, Sm and Er) favour polar over monoclinic HfO2, at 6.25%, more than those with a low one (Al, Ga, In, Mg, Co and Ni): 42 of 42 pairs go the right way. This met our marks. The order within either group wasn't tested. Which way HfO2's phases move with more Y, Sr, Ba, Mg or Ce, against experiment: 5 of 6 go the right way. This met our marks. The wrong one is Mg's."], "members": [{"member": "-3%", "note": "Its own record lists a doubt. Of the Hf and Zr that could have eight bonds in the tetragonal cell, fewer keep them in r²SCAN (52%) than in r²SCAN+rVV10 (96%). So that cell has distorted there, and part of the difference between the functionals is one of structure.", "r²SCAN+rVV10": 13.0, "PBEsol": 10.4, "LDA": -2.4, "HSE06": 7.9}, {"member": "-2%", "note": "Its own record lists a doubt. Of the Hf and Zr that could have eight bonds in the tetragonal cell, fewer keep them in r²SCAN (48%) than in r²SCAN+rVV10 (85%). So that cell has distorted there, and part of the difference between the functionals is one of structure.", "r²SCAN+rVV10": 34.4, "PBEsol": 30.9, "LDA": 19.2, "HSE06": 30.6}, {"member": "-1%", "note": "Its own record lists a doubt. Of the Hf and Zr that could have eight bonds in the tetragonal cell, fewer keep them in r²SCAN (55%) than in r²SCAN+rVV10 (96%). So that cell has distorted there, and part of the difference between the functionals is one of structure.", "r²SCAN+rVV10": 41.8, "PBEsol": 38.8, "LDA": 27.4, "HSE06": 40.9}, {"member": "0%", "note": "Its own record lists a doubt. The cell that is listed as tetragonal is so only on average. It has distorted with the cell's own period, and only 37% of the Hf and Zr that could have eight bonds keep them. An undistorted tetragonal phase would lie higher.", "r²SCAN+rVV10": 40.2, "r²SCAN": 39.5, "PBEsol": 36.2, "LDA": 33.2, "HSE06": 35.6}, {"member": "1%", "note": "Its own record lists a doubt. The cell that is listed as tetragonal is so only on average. It has distorted with the cell's own period, and only 26% of the Hf and Zr that could have eight bonds keep them. An undistorted tetragonal phase would lie higher. In r²SCAN, the tetragonal phase relaxed to a structure nearer to the monoclinic phase. In PBEsol, the tetragonal phase distorted past our own limits for counting it as that phase.", "r²SCAN+rVV10": 34.1, "LDA": 31.7, "HSE06": 25.5}, {"member": "2%", "note": "No value, as the tetragonal phase relaxed to a structure nearer to the monoclinic phase."}, {"member": "3%", "note": "No value, as the tetragonal phase relaxed to a structure nearer to the monoclinic phase."}]}, {"quantity": "the best-oriented polar phase's energy over that of the polar phase in the film's named orientation, in meV per formula unit", "methods_and_checks": ["DFT, from structures that the learned potential PET-MAD proposed. Each semilocal functional has its own relaxations, and any other method is a single point on those of r²SCAN+rVV10. A film is a bulk cell, strained from its own composition's stress-free polar phase. This phase takes its lowest orientation on that plane in r²SCAN+rVV10, while the polar one that it's set against isn't turned. The other methods mostly keep that orientation, which needn't be their lowest. The nearest checks against measurements follow, for r²SCAN+rVV10. The tetragonal phase's energy over the monoclinic's at 0 K, against the heats of that change in hot HfO2 and ZrO2: 28% too high on 2 values (mark 30%); the change is 98% off. This missed our marks. Whether the dopants with which one lab found a high remanent polarisation (Y, La, Sr, Ba, Nd, Sm and Er) favour polar over monoclinic HfO2, at 6.25%, more than those with a low one (Al, Ga, In, Mg, Co and Ni): 42 of 42 pairs go the right way. This met our marks. The order within either group wasn't tested. Which way HfO2's phases move with more Y, Sr, Ba, Mg or Ce, against experiment: 5 of 6 go the right way. This met our marks. The wrong one is Mg's."], "members": [{"member": "-3%", "r²SCAN+rVV10": -61.8, "r²SCAN": -59.6, "PBEsol": -58.9, "LDA": -61.8, "HSE06": -63.6}, {"member": "-2%", "r²SCAN+rVV10": -23.9, "r²SCAN": -22.9, "PBEsol": -23.2, "LDA": -24.5, "HSE06": -27.3}, {"member": "-1%", "r²SCAN+rVV10": 0.0, "r²SCAN": 0.0, "PBEsol": 0.0, "LDA": 0.0, "HSE06": 0.0}, {"member": "0%", "r²SCAN+rVV10": 0.0, "r²SCAN": 0.0, "PBEsol": 0.0, "LDA": 0.0, "HSE06": 0.0}, {"member": "1%", "r²SCAN+rVV10": -5.7, "r²SCAN": -5.4, "PBEsol": -5.2, "LDA": -5.3, "HSE06": -4.5}, {"member": "2%", "r²SCAN+rVV10": -15.3, "r²SCAN": -15.0, "PBEsol": -14.1, "LDA": -14.1, "HSE06": -14.0}, {"member": "3%", "note": "The polar phase isn't kept in r²SCAN.", "r²SCAN+rVV10": -26.1, "PBEsol": -23.9, "LDA": -24.5, "HSE06": -24.6}], "agreement": {"margin": 2.0, "all methods": {"on_each_member's_sign": {"agree": 5, "disagree": 0, "too_close_to_tell": 2}, "on_each_pair's_order": {"agree": 19, "disagree": 1, "too_close_to_tell": 1}}, "PBEsol against r²SCAN+rVV10": {"on_each_member's_sign": {"agree": 5, "disagree": 0, "too_close_to_tell": 2}, "on_each_pair's_order": {"agree": 19, "disagree": 0, "too_close_to_tell": 2}, "mean_difference": 1.07, "mean_absolute_difference_as_percent_of_the_mean_size": 5.6, "mean_absolute_difference_in_changes_between_members_as_percent_of_their_mean_size": 5.4}, "LDA against r²SCAN+rVV10": {"on_each_member's_sign": {"agree": 5, "disagree": 0, "too_close_to_tell": 2}, "on_each_pair's_order": {"agree": 19, "disagree": 0, "too_close_to_tell": 2}, "mean_difference": 0.371, "mean_absolute_difference_as_percent_of_the_mean_size": 2.9, "mean_absolute_difference_in_changes_between_members_as_percent_of_their_mean_size": 3.7}, "HSE06 against r²SCAN+rVV10": {"on_each_member's_sign": {"agree": 5, "disagree": 0, "too_close_to_tell": 2}, "on_each_pair's_order": {"agree": 19, "disagree": 1, "too_close_to_tell": 1}, "mean_difference": -0.171, "mean_absolute_difference_as_percent_of_the_mean_size": 6.9, "mean_absolute_difference_in_changes_between_members_as_percent_of_their_mean_size": 8.6}, "r²SCAN against r²SCAN+rVV10": {"on_each_member's_sign": {"agree": 4, "disagree": 0, "too_close_to_tell": 2}, "on_each_pair's_order": {"agree": 14, "disagree": 0, "too_close_to_tell": 1}, "mean_difference": 0.633, "mean_absolute_difference_as_percent_of_the_mean_size": 3.6, "mean_absolute_difference_in_changes_between_members_as_percent_of_their_mean_size": 3.6}}}, {"quantity": "the polar phase's gap, in eV", "methods_and_checks": ["DFT, from structures that the learned potential PET-MAD proposed. Each semilocal functional has its own relaxations, and any other method is a single point on those of r²SCAN+rVV10. A film is a bulk cell, strained from its own composition's stress-free polar phase. The gap counts a defect's level. The nearest checks against measurements follow. The HSE06 gap, against a film of Hf0.5Zr0.5O2: 6% too high on 1 value (mark 10%). This met our marks."], "members": [{"member": "-3%", "r²SCAN+rVV10": 4.21, "r²SCAN": 4.24, "PBEsol": 3.7, "LDA": 3.67, "HSE06": 5.33}, {"member": "-2%", "r²SCAN+rVV10": 4.17, "r²SCAN": 4.2, "PBEsol": 3.68, "LDA": 3.65, "HSE06": 5.28}, {"member": "-1%", "r²SCAN+rVV10": 4.11, "r²SCAN": 4.14, "PBEsol": 3.63, "LDA": 3.61, "HSE06": 5.22}, {"member": "0%", "r²SCAN+rVV10": 4.05, "r²SCAN": 4.09, "PBEsol": 3.59, "LDA": 3.56, "HSE06": 5.16}, {"member": "1%", "r²SCAN+rVV10": 3.99, "r²SCAN": 4.05, "PBEsol": 3.55, "LDA": 3.52, "HSE06": 5.11}, {"member": "2%", "r²SCAN+rVV10": 3.91, "r²SCAN": 4.0, "PBEsol": 3.5, "LDA": 3.43, "HSE06": 5.03}, {"member": "3%", "note": "The polar phase isn't kept in r²SCAN.", "r²SCAN+rVV10": 3.85, "PBEsol": 3.45, "LDA": 3.33, "HSE06": 4.97}], "agreement": {"margin": 0.03, "all methods": {"on_each_member's_sign": {"agree": 7, "disagree": 0}, "on_each_pair's_order": {"agree": 20, "disagree": 0, "too_close_to_tell": 1}}, "PBEsol against r²SCAN+rVV10": {"on_each_member's_sign": {"agree": 7, "disagree": 0}, "on_each_pair's_order": {"agree": 20, "disagree": 0, "too_close_to_tell": 1}, "mean_difference": -0.456, "mean_absolute_difference_as_percent_of_the_mean_size": 11.3, "mean_absolute_difference_in_changes_between_members_as_percent_of_their_mean_size": 30.8}, "LDA against r²SCAN+rVV10": {"on_each_member's_sign": {"agree": 7, "disagree": 0}, "on_each_pair's_order": {"agree": 20, "disagree": 0, "too_close_to_tell": 1}, "mean_difference": -0.503, "mean_absolute_difference_as_percent_of_the_mean_size": 12.4, "mean_absolute_difference_in_changes_between_members_as_percent_of_their_mean_size": 18.6}, "HSE06 against r²SCAN+rVV10": {"on_each_member's_sign": {"agree": 7, "disagree": 0}, "on_each_pair's_order": {"agree": 21, "disagree": 0}, "mean_difference": 1.12, "mean_absolute_difference_as_percent_of_the_mean_size": 27.6, "mean_absolute_difference_in_changes_between_members_as_percent_of_their_mean_size": 3.5}, "r²SCAN against r²SCAN+rVV10": {"on_each_member's_sign": {"agree": 6, "disagree": 0}, "on_each_pair's_order": {"agree": 15, "disagree": 0}, "mean_difference": 0.0467, "mean_absolute_difference_as_percent_of_the_mean_size": 1.1, "mean_absolute_difference_in_changes_between_members_as_percent_of_their_mean_size": 19.0}}}, {"quantity": "the barrier to uniform reversal by the tetragonal structure, in meV per formula unit", "methods_and_checks": ["DFT, from structures that the learned potential PET-MAD proposed. Each semilocal functional has its own relaxations, and any other method is a single point on those of r²SCAN+rVV10. A film is a bulk cell, strained from its own composition's stress-free polar phase. A barrier is its top over the starting state, so it leaves out the larger climb from any lower structure on the way. Barriers have no measured values. The nearest checks against measurements follow, for r²SCAN+rVV10. The steepest slope of a uniform reversal's energy against its polarisation, on the route where it's least, against the coercive fields along c of (111) HfO2 films with Ce, Y or Zr: 7.7 times as large on 5 values (mark 50%). This missed our marks. Films switch by nuclei and moving walls."], "members": [{"member": "-3%", "note": "Its own record lists a doubt. In LDA, the reversed state of the route by the tetragonal structure distorted past our own limits for counting it as that phase, or changed its variant.", "r²SCAN+rVV10": 59.3, "r²SCAN": 59.0, "PBEsol": 53.0, "HSE06": 52.2}, {"member": "-2%", "r²SCAN+rVV10": 57.2, "r²SCAN": 57.6, "PBEsol": 52.0, "LDA": 45.4, "HSE06": 51.5}, {"member": "-1%", "r²SCAN+rVV10": 57.4, "r²SCAN": 63.3, "PBEsol": 53.1, "LDA": 48.7, "HSE06": 52.6}, {"member": "0%", "r²SCAN+rVV10": 58.6, "r²SCAN": 57.5, "PBEsol": 55.0, "LDA": 52.3, "HSE06": 54.4}, {"member": "1%", "r²SCAN+rVV10": 56.4, "r²SCAN": 54.0, "PBEsol": 54.1, "LDA": 53.6, "HSE06": 53.2}, {"member": "2%", "note": "Its own record lists a doubt. In r²SCAN the band by the tetragonal structure settled on another way than in r²SCAN+rVV10, so its top (47.6 meV per formula unit) isn't counted as this route's barrier. In PBEsol the band by the tetragonal structure falls into another phase, and has its top between two forms of that, so its top (47.7 meV per formula unit) isn't counted as this route's barrier. In r²SCAN+rVV10 the band by the tetragonal structure turns sharply at its highest image, which thus wasn't climbing when the band ended. So that barrier is only that image's height, and may be no saddle's.", "r²SCAN+rVV10": 52.5, "LDA": 53.0, "HSE06": 51.0}, {"member": "3%", "note": "No value, as the reversed state relaxed to a structure nearer to the monoclinic phase."}], "agreement": {"margin": 2.0, "all methods": {"on_each_member's_sign": {"agree": 6, "disagree": 0}, "on_each_pair's_order": {"agree": 0, "disagree": 5, "too_close_to_tell": 10}}, "HSE06 against r²SCAN+rVV10": {"on_each_member's_sign": {"agree": 6, "disagree": 0}, "on_each_pair's_order": {"agree": 2, "disagree": 0, "too_close_to_tell": 13}, "mean_difference": -4.42, "mean_absolute_difference_as_percent_of_the_mean_size": 7.8, "mean_absolute_difference_in_changes_between_members_as_percent_of_their_mean_size": 88.5}, "r²SCAN against r²SCAN+rVV10": {"on_each_member's_sign": {"agree": 5, "disagree": 0}, "on_each_pair's_order": {"agree": 2, "disagree": 0, "too_close_to_tell": 8}, "mean_difference": 0.5, "mean_absolute_difference_as_percent_of_the_mean_size": 3.5, "mean_absolute_difference_in_changes_between_members_as_percent_of_their_mean_size": null}, "PBEsol against r²SCAN+rVV10": {"on_each_member's_sign": {"agree": 5, "disagree": 0}, "on_each_pair's_order": {"agree": 0, "disagree": 0, "too_close_to_tell": 10}, "mean_difference": -4.34, "mean_absolute_difference_as_percent_of_the_mean_size": 7.5, "mean_absolute_difference_in_changes_between_members_as_percent_of_their_mean_size": null}, "LDA against r²SCAN+rVV10": {"on_each_member's_sign": {"agree": 5, "disagree": 0}, "on_each_pair's_order": {"agree": 0, "disagree": 2, "too_close_to_tell": 8}, "mean_difference": -5.82, "mean_absolute_difference_as_percent_of_the_mean_size": 10.7, "mean_absolute_difference_in_changes_between_members_as_percent_of_their_mean_size": 231.1}}}, {"quantity": "the barrier to uniform reversal across the cation planes, in meV per formula unit", "methods_and_checks": ["DFT, from structures that the learned potential PET-MAD proposed. Each semilocal functional has its own relaxations, and any other method is a single point on those of r²SCAN+rVV10. A film is a bulk cell, strained from its own composition's stress-free polar phase. A barrier is its top over the starting state, so it leaves out the larger climb from any lower structure on the way. Barriers have no measured values. The nearest checks against measurements follow, for r²SCAN+rVV10. The steepest slope of a uniform reversal's energy against its polarisation, on the route where it's least, against the coercive fields along c of (111) HfO2 films with Ce, Y or Zr: 7.7 times as large on 5 values (mark 50%). This missed our marks. Films switch by nuclei and moving walls."], "members": [{"member": "-3%", "r²SCAN+rVV10": 111.4, "r²SCAN": 119.1, "PBEsol": 112.3, "LDA": 114.7, "HSE06": 130.9}, {"member": "-2%", "r²SCAN+rVV10": 129.4, "r²SCAN": 139.2, "PBEsol": 128.5, "LDA": 128.0, "HSE06": 151.0}, {"member": "-1%", "r²SCAN+rVV10": 143.4, "r²SCAN": 153.8, "PBEsol": 143.6, "LDA": 140.9, "HSE06": 168.4}, {"member": "0%", "r²SCAN+rVV10": 148.0, "r²SCAN": 159.8, "PBEsol": 149.8, "LDA": 147.1, "HSE06": 176.4}, {"member": "1%", "r²SCAN+rVV10": 149.2, "r²SCAN": 163.7, "PBEsol": 151.3, "LDA": 145.2, "HSE06": 181.1}, {"member": "2%", "r²SCAN+rVV10": 150.8, "r²SCAN": 168.7, "PBEsol": 152.1, "LDA": 141.4, "HSE06": 186.4}, {"member": "3%", "note": "The polar phase isn't kept in r²SCAN.", "r²SCAN+rVV10": 155.8, "PBEsol": 155.9, "LDA": 139.2, "HSE06": 196.6}], "agreement": {"margin": 2.0, "all methods": {"on_each_member's_sign": {"agree": 7, "disagree": 0}, "on_each_pair's_order": {"agree": 13, "disagree": 5, "too_close_to_tell": 3}}, "PBEsol against r²SCAN+rVV10": {"on_each_member's_sign": {"agree": 7, "disagree": 0}, "on_each_pair's_order": {"agree": 19, "disagree": 0, "too_close_to_tell": 2}, "mean_difference": 0.786, "mean_absolute_difference_as_percent_of_the_mean_size": 0.7, "mean_absolute_difference_in_changes_between_members_as_percent_of_their_mean_size": 7.4}, "LDA against r²SCAN+rVV10": {"on_each_member's_sign": {"agree": 7, "disagree": 0}, "on_each_pair's_order": {"agree": 13, "disagree": 4, "too_close_to_tell": 4}, "mean_difference": -4.5, "mean_absolute_difference_as_percent_of_the_mean_size": 3.9, "mean_absolute_difference_in_changes_between_members_as_percent_of_their_mean_size": 43.6}, "HSE06 against r²SCAN+rVV10": {"on_each_member's_sign": {"agree": 7, "disagree": 0}, "on_each_pair's_order": {"agree": 19, "disagree": 0, "too_close_to_tell": 2}, "mean_difference": 29.0, "mean_absolute_difference_as_percent_of_the_mean_size": 20.5, "mean_absolute_difference_in_changes_between_members_as_percent_of_their_mean_size": 54.3}, "r²SCAN against r²SCAN+rVV10": {"on_each_member's_sign": {"agree": 6, "disagree": 0}, "on_each_pair's_order": {"agree": 13, "disagree": 0, "too_close_to_tell": 2}, "mean_difference": 12.0, "mean_absolute_difference_as_percent_of_the_mean_size": 8.7, "mean_absolute_difference_in_changes_between_members_as_percent_of_their_mean_size": 25.5}}}, {"quantity": "the barrier on the lowest free path found, in meV per formula unit", "methods_and_checks": ["DFT, from structures that the learned potential PET-MAD proposed. Each semilocal functional has its own relaxations, and any other method is a single point on those of r²SCAN+rVV10. A film is a bulk cell, strained from its own composition's stress-free polar phase. A barrier is its top over the starting state, so it leaves out the larger climb from any lower structure on the way. On a free path the rows of atoms needn't reverse in step, so its barrier depends on the cell's size. The main method is r²SCAN+rVV10. The other methods have only the saddle that is highest in the main one. Barriers have no measured values. The nearest checks against measurements follow, for r²SCAN+rVV10. The steepest slope of a uniform reversal's energy against its polarisation, on the route where it's least, against the coercive fields along c of (111) HfO2 films with Ce, Y or Zr: 7.7 times as large on 5 values (mark 50%). This missed our marks. Films switch by nuclei and moving walls."], "members": [{"member": "-3%", "note": "Its own record lists a doubt. In PET-MAD the free path passes through a structure 37 meV per formula unit below both polar states. The barrier that is given counts from the start, and the climb out of that structure is larger.", "r²SCAN+rVV10": 25.1, "r²SCAN": 25.3, "PBEsol": 23.9, "LDA": 26.4, "HSE06": 27.0}, {"member": "-2%", "r²SCAN+rVV10": 29.1, "r²SCAN": 29.4, "PBEsol": 27.6, "LDA": 30.1, "HSE06": 31.3}, {"member": "-1%", "r²SCAN+rVV10": 32.8, "r²SCAN": 31.9, "PBEsol": 29.3, "LDA": 33.2, "HSE06": 33.7}, {"member": "0%", "r²SCAN+rVV10": 35.9, "r²SCAN": 35.5, "PBEsol": 32.0, "LDA": 35.1, "HSE06": 37.1}, {"member": "1%", "note": "Its own record lists a doubt. On the free path HSE06 has only a point at the r²SCAN+rVV10 top, and is much lower there. Its own top may lie elsewhere on that path and be higher.", "r²SCAN+rVV10": 30.2, "r²SCAN": 23.0, "PBEsol": 26.3, "LDA": 35.0, "HSE06": 20.4}, {"member": "2%", "note": "Its rows are in step at its top. Its own record lists a doubt. In PET-MAD the free path passes through a structure 53 meV per formula unit below both polar states. The barrier that is given counts from the start, and the climb out of that structure is larger. On the free path HSE06 has only a point at the r²SCAN+rVV10 top, and is much lower there. Its own top may lie elsewhere on that path and be higher.", "r²SCAN+rVV10": 18.2, "r²SCAN": 12.1, "PBEsol": 15.6, "LDA": 23.8, "HSE06": 9.3}, {"member": "3%", "note": "The polar phase isn't kept in r²SCAN. Its rows are in step at its top. Not every route had a reversed state to search towards. Its own record lists a doubt. In PET-MAD the free path passes through a structure 85 meV per formula unit below both polar states. The barrier that is given counts from the start, and the climb out of that structure is larger. The structure found as the free path's top lies no higher than an end of its path in HSE06 (2.9 meV per formula unit), so it's no top there, and isn't given as a barrier.", "r²SCAN+rVV10": 8.2, "PBEsol": 7.3}]}, {"quantity": "the polarisation that reverses by the tetragonal structure, in μC/cm²", "methods_and_checks": ["DFT, from structures that the learned potential PET-MAD proposed. Each semilocal functional has its own relaxations, and any other method is a single point on those of r²SCAN+rVV10. A film is a bulk cell, strained from its own composition's stress-free polar phase. The nearest checks against measurements follow, for r²SCAN+rVV10. The polarisation by the tetragonal route, against spontaneous ones inferred from Y-doped HfO2 films: 12% off on 3 values (mark 20%). This met our marks. That polarisation, against √3 times the remanent one of (111) HfO2 films with Ce, Y or Zr: 2.1 times as large on 5 values (mark 20%); the changes are 46% off; 2 of 2 go the right way. This missed our marks. A remanent value counts only the part of a film that is polar and switches."], "members": [{"member": "-3%", "note": "Its own record lists a doubt. In LDA, the reversed state of the route by the tetragonal structure distorted past our own limits for counting it as that phase, or changed its variant.", "r²SCAN+rVV10": 56.1, "r²SCAN": 55.0, "PBEsol": 56.3}, {"member": "-2%", "r²SCAN+rVV10": 53.4, "r²SCAN": 52.6, "PBEsol": 53.8, "LDA": 53.9}, {"member": "-1%", "r²SCAN+rVV10": 51.4, "r²SCAN": 49.9, "PBEsol": 51.9, "LDA": 52.8}, {"member": "0%", "r²SCAN+rVV10": 48.5, "r²SCAN": 46.8, "PBEsol": 49.2, "LDA": 50.9}, {"member": "1%", "r²SCAN+rVV10": 45.3, "r²SCAN": 43.2, "PBEsol": 46.1, "LDA": 48.6}, {"member": "2%", "r²SCAN+rVV10": 41.4, "r²SCAN": 38.5, "PBEsol": 42.3, "LDA": 45.7}, {"member": "3%", "note": "No value, as the reversed state relaxed to a structure nearer to the monoclinic phase."}], "agreement": {"margin": 0.3, "all methods": {"on_each_member's_sign": {"agree": 6, "disagree": 0}, "on_each_pair's_order": {"agree": 15, "disagree": 0}}, "r²SCAN against r²SCAN+rVV10": {"on_each_member's_sign": {"agree": 6, "disagree": 0}, "on_each_pair's_order": {"agree": 15, "disagree": 0}, "mean_difference": -1.68, "mean_absolute_difference_as_percent_of_the_mean_size": 3.4, "mean_absolute_difference_in_changes_between_members_as_percent_of_their_mean_size": 13.6}, "PBEsol against r²SCAN+rVV10": {"on_each_member's_sign": {"agree": 6, "disagree": 0}, "on_each_pair's_order": {"agree": 15, "disagree": 0}, "mean_difference": 0.583, "mean_absolute_difference_as_percent_of_the_mean_size": 1.2, "mean_absolute_difference_in_changes_between_members_as_percent_of_their_mean_size": 4.9}, "LDA against r²SCAN+rVV10": {"on_each_member's_sign": {"agree": 5, "disagree": 0}, "on_each_pair's_order": {"agree": 10, "disagree": 0}, "mean_difference": 2.38, "mean_absolute_difference_as_percent_of_the_mean_size": 5.0, "mean_absolute_difference_in_changes_between_members_as_percent_of_their_mean_size": 31.6}}}, {"quantity": "the polarisation that reverses across the cation planes, in μC/cm²", "methods_and_checks": ["DFT, from structures that the learned potential PET-MAD proposed. Each semilocal functional has its own relaxations, and any other method is a single point on those of r²SCAN+rVV10. A film is a bulk cell, strained from its own composition's stress-free polar phase. The nearest checks against measurements follow, for r²SCAN+rVV10. The polarisation by the tetragonal route, against spontaneous ones inferred from Y-doped HfO2 films: 12% off on 3 values (mark 20%). This met our marks. That polarisation, against √3 times the remanent one of (111) HfO2 films with Ce, Y or Zr: 2.1 times as large on 5 values (mark 20%); the changes are 46% off; 2 of 2 go the right way. This missed our marks. A remanent value counts only the part of a film that is polar and switches."], "members": [{"member": "-3%", "r²SCAN+rVV10": 62.9, "r²SCAN": 63.8, "PBEsol": 63.4, "LDA": 64.6}, {"member": "-2%", "r²SCAN+rVV10": 63.6, "r²SCAN": 64.6, "PBEsol": 63.9, "LDA": 64.7}, {"member": "-1%", "r²SCAN+rVV10": 64.3, "r²SCAN": 65.4, "PBEsol": 64.5, "LDA": 64.8}, {"member": "0%", "r²SCAN+rVV10": 65.1, "r²SCAN": 66.4, "PBEsol": 65.1, "LDA": 65.0}, {"member": "1%", "r²SCAN+rVV10": 66.3, "r²SCAN": 68.0, "PBEsol": 66.1, "LDA": 65.4}, {"member": "2%", "r²SCAN+rVV10": 68.2, "r²SCAN": 70.4, "PBEsol": 67.9, "LDA": 66.2}, {"member": "3%", "note": "The polar phase isn't kept in r²SCAN.", "r²SCAN+rVV10": 71.6, "PBEsol": 71.2, "LDA": 68.0}], "agreement": {"margin": 0.3, "all methods": {"on_each_member's_sign": {"agree": 7, "disagree": 0}, "on_each_pair's_order": {"agree": 16, "disagree": 0, "too_close_to_tell": 5}}, "PBEsol against r²SCAN+rVV10": {"on_each_member's_sign": {"agree": 7, "disagree": 0}, "on_each_pair's_order": {"agree": 21, "disagree": 0}, "mean_difference": 0.0143, "mean_absolute_difference_as_percent_of_the_mean_size": 0.4, "mean_absolute_difference_in_changes_between_members_as_percent_of_their_mean_size": 11.5}, "LDA against r²SCAN+rVV10": {"on_each_member's_sign": {"agree": 7, "disagree": 0}, "on_each_pair's_order": {"agree": 16, "disagree": 0, "too_close_to_tell": 5}, "mean_difference": -0.471, "mean_absolute_difference_as_percent_of_the_mean_size": 2.1, "mean_absolute_difference_in_changes_between_members_as_percent_of_their_mean_size": 63.0}, "r²SCAN against r²SCAN+rVV10": {"on_each_member's_sign": {"agree": 6, "disagree": 0}, "on_each_pair's_order": {"agree": 15, "disagree": 0}, "mean_difference": 1.37, "mean_absolute_difference_as_percent_of_the_mean_size": 2.1, "mean_absolute_difference_in_changes_between_members_as_percent_of_their_mean_size": 24.9}}}]}